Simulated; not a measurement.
{"formula": "KNa4GaO4", "space_group": "Pbca", "property": "spin–orbit splittings at the band edges", "method": {"name": "r²SCAN with spin–orbit coupling", "program": "dft", "known_error": "In our tests on 11 semiconductors with no atom heavier than tellurium, r²SCAN's split-off energies were typically 5% under the measured ones (in Carrier and Wei, arXiv:cond-mat/0403409), while its gaps are usually too narrow, and its spin splittings have had only one test against measurement (Sakano et al., arXiv:1205.3005)."}, "notes": ["The bands, and so the gap, were made self-consistent with spin–orbit coupling, with no atom moved.", "The crystal has an inversion, which with time reversal keeps every level twofold, so no band's spins are split.", "The remaining notes are on the crystal's structure and ground state.", "The gap in r²SCAN is typically 20 to 30% too narrow, by our tests."], "values": {"r²SCAN_gap_without_the_coupling_eV": 3.2, "r²SCAN_gap_with_the_coupling_eV": 3.2, "valence_top_at": "Γ", "conduction_bottom_at": "Γ", "valence_spin_splitting_meV": 0, "valence_spin_splitting_coefficient_α_eV_Å": 0, "conduction_spin_splitting_meV": 0, "conduction_spin_splitting_coefficient_α_eV_Å": 0}, "structure": {"cell": {"a": 5.936, "b": 18.667, "c": 10.432}, "sites": [["K", "8c", 0.0902, 0.0036, 0.1559], ["Na", "8c", 0.0674, 0.7484, 0.0744], ["Na", "8c", 0.0774, 0.6778, 0.3249], ["Na", "8c", 0.0964, 0.0668, 0.4436], ["Na", "8c", 0.1084, 0.1444, 0.6959], ["Ga", "8c", 0.2018, 0.1285, 0.9628], ["O", "8c", 0.1113, 0.6253, 0.5366], ["O", "8c", 0.1634, 0.5496, 0.8853], ["O", "8c", 0.201, 0.636, 0.1335], ["O", "8c", 0.2084, 0.7098, 0.8706]], "relaxed_in": "r²SCAN", "starting_structure": "a calculated one from the Materials Project"}, "ground_state": {"method": "r²SCAN", "program": "dft", "energy_above_hull_meV_per_atom": 0, "magnetic_order": "none"}, "notes_on_the_results": {"notes": ["Without the coupling, neither edge is a threefold level that lies clear of the other bands, so no split-off energy is given."]}, "run_times": {"this_property": ["r²SCAN+SOC single point with band energies (80 atoms, 8 k-points, with a search for the band edges over many further k-points): 72 s on 16 vCPUs (Intel Xeon)."]}}